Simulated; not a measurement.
{"formula": "ZnS", "space_group": "P3m1", "property": "spin–orbit splittings at the band edges", "method": {"name": "r²SCAN with spin–orbit coupling", "program": "dft", "known_error": "In our tests on 11 semiconductors with no atom heavier than tellurium, r²SCAN's split-off energies were typically 5% under the measured ones (in Carrier and Wei, arXiv:cond-mat/0403409), while its gaps are usually too narrow, and its spin splittings have had only one test against measurement (Sakano et al., arXiv:1205.3005)."}, "notes": ["The bands, and so the gap, were made self-consistent with spin–orbit coupling, with no atom moved.", "The remaining notes are on the crystal's structure and ground state.", "The gap in r²SCAN is typically 20 to 30% too narrow, by our tests."], "values": {"r²SCAN_gap_without_the_coupling_eV": 2.72, "r²SCAN_gap_with_the_coupling_eV": 2.71, "valence_top_at": "Γ", "conduction_bottom_at": "Γ", "valence_spin_splitting_meV": 0, "valence_spin_splitting_coefficient_α_eV_Å": "under 0.05", "conduction_spin_splitting_meV": 0, "conduction_spin_splitting_coefficient_α_eV_Å": "under 0.05"}, "measured": ["Measured on ZnS (β, F-43m): band gap 3.54 eV (300 K).", "Measured on ZnS (sphalerite, F-43m): band gap 3.8 eV (p-type).", "Measured on ZnS (phase not stated): band gap 3.54 eV (298 K)."], "structure": {"cell": {"a": 3.81, "c": 62.288}, "sites": [["Zn", "1a", 0, 0, 0], ["Zn", "1a", 0, 0, 0.1001], ["Zn", "1a", 0, 0, 0.2001], ["Zn", "1a", 0, 0, 0.3501], ["Zn", "1a", 0, 0, 0.5], ["Zn", "1a", 0, 0, 0.7], ["Zn", "1a", 0, 0, 0.8001], ["Zn", "1b", "1/3", "2/3", 0.1501], ["Zn", "1b", "1/3", "2/3", 0.3], ["Zn", "1b", "1/3", "2/3", 0.4001], ["Zn", "1b", "1/3", "2/3", 0.55], ["Zn", "1b", "1/3", "2/3", 0.65], ["Zn", "1b", "1/3", "2/3", 0.85], ["Zn", "1b", "1/3", "2/3", 0.9501], ["Zn", "1c", "2/3", "1/3", 0.05], ["Zn", "1c", "2/3", "1/3", 0.2501], ["Zn", "1c", "2/3", "1/3", 0.4501], ["Zn", "1c", "2/3", "1/3", 0.6], ["Zn", "1c", "2/3", "1/3", 0.75], ["Zn", "1c", "2/3", "1/3", 0.9], ["S", "1a", 0, 0, 0.0626], ["S", "1a", 0, 0, 0.1627], ["S", "1a", 0, 0, 0.3125], ["S", "1a", 0, 0, 0.4625], ["S", "1a", 0, 0, 0.6625], ["S", "1a", 0, 0, 0.7626], ["S", "1a", 0, 0, 0.9625], ["S", "1b", "1/3", "2/3", 0.1126], ["S", "1b", "1/3", "2/3", 0.2626], ["S", "1b", "1/3", "2/3", 0.3626], ["S", "1b", "1/3", "2/3", 0.5125], ["S", "1b", "1/3", "2/3", 0.6126], ["S", "1b", "1/3", "2/3", 0.8125], ["S", "1b", "1/3", "2/3", 0.9126], ["S", "1c", "2/3", "1/3", 0.0125], ["S", "1c", "2/3", "1/3", 0.2126], ["S", "1c", "2/3", "1/3", 0.4126], ["S", "1c", "2/3", "1/3", 0.5625], ["S", "1c", "2/3", "1/3", 0.7125], ["S", "1c", "2/3", "1/3", 0.8625]], "relaxed_in": "r²SCAN", "starting_structure": "a calculated one from the Materials Project"}, "ground_state": {"method": "r²SCAN", "program": "dft", "energy_above_hull_meV_per_atom": 0, "magnetic_order": "none"}, "notes_on_the_results": {"notes": ["Without the coupling, the conduction edge at Γ has three levels within 190 meV. With it, the second pair of levels there lies 184 meV higher than the first, and the third 190 meV higher. The closest fit to one threefold level has a split-off energy of under 1 meV. That doesn't count as a value, since unrelated levels can fit so small an energy by chance.", "Without the coupling, the valence edge isn't a threefold level that lies clear of the other bands, so it gets no split-off energy.", "Spins at the valence edge: the band's two branches lie within 1 meV of each other. Near Γ they have no splitting that is linear in k, or one with a coefficient under 0.05 eV Å.", "Spins at the conduction edge: the band's two branches lie within 1 meV of each other. Near Γ they have no splitting that is linear in k, or one with a coefficient under 0.05 eV Å."]}, "run_times": {"this_property": ["r²SCAN+SOC single point with band energies (40 atoms, 36 k-points, with a search for the band edges over many further k-points): 3.1 min on 16 vCPUs (Intel Xeon)."]}}